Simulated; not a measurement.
{"series": "The Al–Ru system: Hall coefficients", "what_changes": "the structure, and the share of Ru where the formulas differ", "about": "These values are gathered from the members' own records, and the series may have further members that aren't given here. A pair of members is compared in the methods that have both. The methods disagree on it if two put it in opposite orders, each by more than any stated margin, and it's otherwise too close to tell if one is within that margin. Signs are counted likewise. A percentage is null where the mean size is within the margin. Agreement between methods doesn't show that they're right.", "quantities": [{"quantity": "the mean weak-field Hall coefficient at 295 K, for equal mean free paths, in 1e-10 m³/C", "methods_and_checks": ["Plane-wave PAW DFT, on perfect crystals at zero pressure, some of which may really be disordered, or stable only at another pressure or temperature. The main method is r²SCAN. Every method takes the main one's 0 K lattice. The transport is semiclassical, and the scattering isn't calculated: all states are assumed to have equal paths. The mean is a third of the Hall tensor's trace, and is negative for electrons. Our Hall coefficients missed their lab check, which was fixed beforehand for equal paths. In 15 nonmagnetic compounds at room temperature, two of them silicides and none an aluminide, the main method's differed from the measured ones by a median 59%, with one sign wrong, and 5 of 14 elements' signs were wrong too. For equal times the compounds' differed by 57%, with no sign wrong. With the phonons' own scattering they differed by 39%, with no sign wrong, in the 14 that gave a value. Most of the measurements are of films or were read off figures, and three doubtful ones were left out. Other studies of three of our worst misses, which we looked for only afterwards, differ from those used by up to tenfold and lie nearer to ours, so these figures may overstate our errors up to twofold."], "members": [{"member": "RuAl6 (Cmcm)", "note": "For a field along at least one axis, the Hall coefficient's sign depends on the scattering. In r²SCAN its bands' parts of the mean Hall coefficient for equal paths nearly cancel, so unequal scattering could change even its sign. In r²SCAN its ρλ differs 3.9-fold between directions, so a polycrystal's Hall coefficient can lie far from this mean.", "r²SCAN": 2.85, "PBEsol": 2.63, "LAK": 2.65, "HSE06": 2.42, "r²SCAN with spin–orbit coupling": 2.73}, {"member": "RuAl2 (I4/mmm)", "note": "In r²SCAN, PBEsol and r²SCAN with spin–orbit coupling its Fermi surface is small, so a slight shift of its bands or slight doping could change these values greatly. It has a gap, or nearly one, in LAK and HSE06, so it may be no metal. A hybrid's coarse mesh can open a false gap. There's no value in LAK and HSE06.", "r²SCAN": 240.0, "PBEsol": 30.7, "r²SCAN with spin–orbit coupling": 267.0}, {"member": "Ru2Al3 (I4/mmm)", "note": "In HSE06 the program warned of a possible lower state, with a gap or unpaired spins, though true metals can get that warning too. None was searched for. In r²SCAN its ρλ differs 2.3-fold between directions, so a polycrystal's Hall coefficient can lie far from this mean.", "r²SCAN": 3.2, "PBEsol": 3.24, "LAK": 3.17, "HSE06": 3.16, "r²SCAN with spin–orbit coupling": 3.23}, {"member": "RuAl (Pm-3m)", "note": "In HSE06 the program warned of a possible lower state, with a gap or unpaired spins, though true metals can get that warning too. None was searched for.", "r²SCAN": 1.4, "PBEsol": 1.39, "LAK": 1.42, "HSE06": 1.58, "r²SCAN with spin–orbit coupling": 1.4}], "agreement": {"margin": 0.05, "all methods": {"on_each_member's_sign": {"agree": 4, "disagree": 0}, "on_each_pair's_order": {"agree": 6, "disagree": 0}}, "PBEsol against r²SCAN": {"on_each_member's_sign": {"agree": 4, "disagree": 0}, "on_each_pair's_order": {"agree": 6, "disagree": 0}, "mean_difference": -52.4, "mean_absolute_difference_as_percent_of_the_mean_size": 84.7, "mean_absolute_difference_in_changes_between_members_as_percent_of_their_mean_size": 87.7}, "r²SCAN with spin–orbit coupling against r²SCAN": {"on_each_member's_sign": {"agree": 4, "disagree": 0}, "on_each_pair's_order": {"agree": 6, "disagree": 0}, "mean_difference": 6.73, "mean_absolute_difference_as_percent_of_the_mean_size": 11.0, "mean_absolute_difference_in_changes_between_members_as_percent_of_their_mean_size": 11.4}, "LAK against r²SCAN": {"on_each_member's_sign": {"agree": 3, "disagree": 0}, "on_each_pair's_order": {"agree": 3, "disagree": 0}, "mean_difference": -0.07, "mean_absolute_difference_as_percent_of_the_mean_size": 3.4, "mean_absolute_difference_in_changes_between_members_as_percent_of_their_mean_size": 12.2}, "HSE06 against r²SCAN": {"on_each_member's_sign": {"agree": 3, "disagree": 0}, "on_each_pair's_order": {"agree": 3, "disagree": 0}, "mean_difference": -0.0967, "mean_absolute_difference_as_percent_of_the_mean_size": 8.7, "mean_absolute_difference_in_changes_between_members_as_percent_of_their_mean_size": 33.9}}}, {"quantity": "the mean weak-field Hall coefficient at 295 K, for equal relaxation times, in 1e-10 m³/C", "methods_and_checks": ["Plane-wave PAW DFT, on perfect crystals at zero pressure, some of which may really be disordered, or stable only at another pressure or temperature. The main method is r²SCAN. Every method takes the main one's 0 K lattice. The transport is semiclassical, and the scattering isn't calculated: all states are assumed to have equal times. The mean is a third of the Hall tensor's trace, and is negative for electrons. Our Hall coefficients missed their lab check, which was fixed beforehand for equal paths. In 15 nonmagnetic compounds at room temperature, two of them silicides and none an aluminide, the main method's differed from the measured ones by a median 59%, with one sign wrong, and 5 of 14 elements' signs were wrong too. For equal times the compounds' differed by 57%, with no sign wrong. With the phonons' own scattering they differed by 39%, with no sign wrong, in the 14 that gave a value. Most of the measurements are of films or were read off figures, and three doubtful ones were left out. Other studies of three of our worst misses, which we looked for only afterwards, differ from those used by up to tenfold and lie nearer to ours, so these figures may overstate our errors up to twofold."], "members": [{"member": "RuAl6 (Cmcm)", "note": "For a field along at least one axis, the Hall coefficient's sign depends on the scattering. In r²SCAN its bands' parts of the mean Hall coefficient for equal paths nearly cancel, so unequal scattering could change even its sign. In r²SCAN its ρλ differs 3.9-fold between directions, so a polycrystal's Hall coefficient can lie far from this mean.", "r²SCAN": 10.1, "PBEsol": 9.68, "LAK": 10.3, "HSE06": 10.3, "r²SCAN with spin–orbit coupling": 10.6}, {"member": "RuAl2 (I4/mmm)", "note": "In r²SCAN, PBEsol and r²SCAN with spin–orbit coupling its Fermi surface is small, so a slight shift of its bands or slight doping could change these values greatly. It has a gap, or nearly one, in LAK and HSE06, so it may be no metal. A hybrid's coarse mesh can open a false gap. There's no value in LAK and HSE06.", "r²SCAN": 748.0, "PBEsol": 231.0, "r²SCAN with spin–orbit coupling": 801.0}, {"member": "Ru2Al3 (I4/mmm)", "note": "In HSE06 the program warned of a possible lower state, with a gap or unpaired spins, though true metals can get that warning too. None was searched for. In r²SCAN its ρλ differs 2.3-fold between directions, so a polycrystal's Hall coefficient can lie far from this mean.", "r²SCAN": 3.65, "PBEsol": 3.74, "LAK": 3.62, "HSE06": 3.63, "r²SCAN with spin–orbit coupling": 3.62}, {"member": "RuAl (Pm-3m)", "note": "In HSE06 the program warned of a possible lower state, with a gap or unpaired spins, though true metals can get that warning too. None was searched for.", "r²SCAN": 1.17, "PBEsol": 1.19, "LAK": 1.15, "HSE06": 1.17, "r²SCAN with spin–orbit coupling": 1.26}], "agreement": {"margin": 0.05, "all methods": {"on_each_member's_sign": {"agree": 4, "disagree": 0}, "on_each_pair's_order": {"agree": 6, "disagree": 0}}, "PBEsol against r²SCAN": {"on_each_member's_sign": {"agree": 4, "disagree": 0}, "on_each_pair's_order": {"agree": 6, "disagree": 0}, "mean_difference": -129.0, "mean_absolute_difference_as_percent_of_the_mean_size": 67.8, "mean_absolute_difference_in_changes_between_members_as_percent_of_their_mean_size": 69.1}, "r²SCAN with spin–orbit coupling against r²SCAN": {"on_each_member's_sign": {"agree": 4, "disagree": 0}, "on_each_pair's_order": {"agree": 6, "disagree": 0}, "mean_difference": 13.4, "mean_absolute_difference_as_percent_of_the_mean_size": 7.0, "mean_absolute_difference_in_changes_between_members_as_percent_of_their_mean_size": 7.1}, "LAK against r²SCAN": {"on_each_member's_sign": {"agree": 3, "disagree": 0}, "on_each_pair's_order": {"agree": 3, "disagree": 0}, "mean_difference": 0.05, "mean_absolute_difference_as_percent_of_the_mean_size": 1.7, "mean_absolute_difference_in_changes_between_members_as_percent_of_their_mean_size": 2.6}, "HSE06 against r²SCAN": {"on_each_member's_sign": {"agree": 3, "disagree": 0}, "on_each_pair's_order": {"agree": 3, "disagree": 0}, "mean_difference": 0.06, "mean_absolute_difference_as_percent_of_the_mean_size": 1.5, "mean_absolute_difference_in_changes_between_members_as_percent_of_their_mean_size": 2.5}}}, {"quantity": "the transverse magnetoresistance at 295 K, in 10 T and for a path of 10 nm, in %", "methods_and_checks": ["Plane-wave PAW DFT, on perfect crystals at zero pressure, some of which may really be disordered, or stable only at another pressure or temperature. The main method is r²SCAN. Every method takes the main one's 0 K lattice. The transport is semiclassical, and the scattering isn't calculated: all states are assumed to have equal paths. It's a mean over three axes at right angles, and has no lab check."], "members": [{"member": "RuAl6 (Cmcm)", "r²SCAN": 3.7, "PBEsol": 3.9, "LAK": 3.7, "HSE06": 3.6, "r²SCAN with spin–orbit coupling": 4.1}, {"member": "RuAl2 (I4/mmm)", "note": "In r²SCAN, PBEsol and r²SCAN with spin–orbit coupling its Fermi surface is small, so a slight shift of its bands or slight doping could change these values greatly. It has a gap, or nearly one, in LAK and HSE06, so it may be no metal. A hybrid's coarse mesh can open a false gap. There's no value in LAK and HSE06.", "r²SCAN": 4.0, "PBEsol": 2.5, "r²SCAN with spin–orbit coupling": 4.1}, {"member": "Ru2Al3 (I4/mmm)", "note": "In HSE06 the program warned of a possible lower state, with a gap or unpaired spins, though true metals can get that warning too. None was searched for. In LAK the program warned that the magnetoresistance hadn't converged for some directions of the field.", "r²SCAN": 0.7, "PBEsol": 0.71, "LAK": 0.68, "HSE06": 0.67, "r²SCAN with spin–orbit coupling": 0.47}, {"member": "RuAl (Pm-3m)", "note": "In HSE06 the program warned of a possible lower state, with a gap or unpaired spins, though true metals can get that warning too. None was searched for.", "r²SCAN": 0.44, "PBEsol": 0.4, "LAK": 0.51, "HSE06": 0.59, "r²SCAN with spin–orbit coupling": 0.31}], "agreement": {"margin": 0.01, "all methods": {"on_each_member's_sign": {"agree": 4, "disagree": 0}, "on_each_pair's_order": {"agree": 5, "disagree": 1}}, "PBEsol against r²SCAN": {"on_each_member's_sign": {"agree": 4, "disagree": 0}, "on_each_pair's_order": {"agree": 5, "disagree": 1}, "mean_difference": -0.333, "mean_absolute_difference_as_percent_of_the_mean_size": 19.8, "mean_absolute_difference_in_changes_between_members_as_percent_of_their_mean_size": 37.6}, "r²SCAN with spin–orbit coupling against r²SCAN": {"on_each_member's_sign": {"agree": 4, "disagree": 0}, "on_each_pair's_order": {"agree": 5, "disagree": 0, "too_close_to_tell": 1}, "mean_difference": 0.035, "mean_absolute_difference_as_percent_of_the_mean_size": 9.7, "mean_absolute_difference_in_changes_between_members_as_percent_of_their_mean_size": 15.5}, "LAK against r²SCAN": {"on_each_member's_sign": {"agree": 3, "disagree": 0}, "on_each_pair's_order": {"agree": 3, "disagree": 0}, "mean_difference": 0.0167, "mean_absolute_difference_as_percent_of_the_mean_size": 1.9, "mean_absolute_difference_in_changes_between_members_as_percent_of_their_mean_size": 2.8}, "HSE06 against r²SCAN": {"on_each_member's_sign": {"agree": 3, "disagree": 0}, "on_each_pair's_order": {"agree": 3, "disagree": 0}, "mean_difference": 0.00667, "mean_absolute_difference_as_percent_of_the_mean_size": 5.8, "mean_absolute_difference_in_changes_between_members_as_percent_of_their_mean_size": 7.7}}}, {"quantity": "the mean weak-field Hall coefficient at 295 K, for the phonons' own scattering, in 1e-10 m³/C", "methods_and_checks": ["Plane-wave PAW DFT, on perfect crystals at zero pressure, some of which may really be disordered, or stable only at another pressure or temperature. The main method is r²SCAN. The linearised Boltzmann equation was solved at 295 K, at each functional's own 0 K lattice and without spin–orbit coupling, with harmonic phonons and their couplings from density-functional perturbation theory. It leaves out thermal expansion, anharmonicity, defects and all other scattering. The mean is a third of the Hall tensor's trace, and is negative for electrons. Our Hall coefficients missed their lab check, which was fixed beforehand for equal paths. In 15 nonmagnetic compounds at room temperature, two of them silicides and none an aluminide, the main method's differed from the measured ones by a median 59%, with one sign wrong, and 5 of 14 elements' signs were wrong too. For equal times the compounds' differed by 57%, with no sign wrong. With the phonons' own scattering they differed by 39%, with no sign wrong, in the 14 that gave a value. Most of the measurements are of films or were read off figures, and three doubtful ones were left out. Other studies of three of our worst misses, which we looked for only afterwards, differ from those used by up to tenfold and lie nearer to ours, so these figures may overstate our errors up to twofold."], "members": [{"member": "RuAl2 (I4/mmm)", "note": "In r²SCAN, PBEsol and r²SCAN with spin–orbit coupling its Fermi surface is small, so a slight shift of its bands or slight doping could change these values greatly. It has a gap, or nearly one, in LAK and HSE06, so it may be no metal. A hybrid's coarse mesh can open a false gap.", "r²SCAN": 1190.0, "PBEsol": 311.0, "RPBE": 349.0}, {"member": "Ru2Al3 (I4/mmm)", "note": "In HSE06 the program warned of a possible lower state, with a gap or unpaired spins, though true metals can get that warning too. None was searched for. In r²SCAN its ρλ differs 2.3-fold between directions, so a polycrystal's Hall coefficient can lie far from this mean.", "r²SCAN": 3.79}, {"member": "RuAl (Pm-3m)", "note": "In HSE06 the program warned of a possible lower state, with a gap or unpaired spins, though true metals can get that warning too. None was searched for.", "r²SCAN": 1.34, "PBEsol": 1.33, "RPBE": 1.4}], "agreement": {"margin": 0.05, "all methods": {"on_each_member's_sign": {"agree": 2, "disagree": 0}, "on_each_pair's_order": {"agree": 1, "disagree": 0}}, "PBEsol against r²SCAN": {"on_each_member's_sign": {"agree": 2, "disagree": 0}, "on_each_pair's_order": {"agree": 1, "disagree": 0}, "mean_difference": -440.0, "mean_absolute_difference_as_percent_of_the_mean_size": 73.8, "mean_absolute_difference_in_changes_between_members_as_percent_of_their_mean_size": 73.9}, "RPBE against r²SCAN": {"on_each_member's_sign": {"agree": 2, "disagree": 0}, "on_each_pair's_order": {"agree": 1, "disagree": 0}, "mean_difference": -420.0, "mean_absolute_difference_as_percent_of_the_mean_size": 70.6, "mean_absolute_difference_in_changes_between_members_as_percent_of_their_mean_size": 70.8}}}]}